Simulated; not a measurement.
{"material": "amorphous SiO₂/largely crystalline HfO₂ with an oxide layer of Ho, at 10.9×10¹⁴ cations/cm²", "family": "thinner and thicker dipole layers between amorphous silica and largely crystalline hafnia", "design": {"dopant": "Ho", "codopant": null, "share": 50, "cations": 12}, "added_cations_1e14_per_cm2": {"Ho": 10.88}, "method": "Learned potentials made this structure. NEP89 quenched the two films, and PET-MAD relaxed them, and then, with every mass set to 25 u, melted the middle of the stack at 5000 K, held it at 3200 K for 4.5 ps, cooled it to 1400 K in 9 ps and then to 100 K, and relaxed it. r²SCAN in our DFT code at 500 eV (PAW, Γ point, dipole correction) then relaxed it for up to 12 steps, towards 0.12 eV/Å. Atoms tagged 0 stayed where the potentials put them, and those tagged 2 moved as one body. The undoped stacks' and crystalline oxides' values were calculated beforehand in our DFT code, with the same PAW files. A threshold shift is the vacuum step of a blank, which is the same stack with a layer of HfO₂, less this stack's. The learned potential is poor for open 4f shells, so it melted Y in place of Ho, and only the DFT relaxation tells the two apart. There Ho is trivalent, with its 4f electrons held in the core, so their levels are left out of the gap. The blank's layer has as many cations as this one. What HSE06 adds to the blank is taken from a blank with eight. No cell was tested for whether bonds still join the silica to the hafnia.", "check_against_measurements": "At this dose the method failed its check. With La, Al and Y, mean shifts from the blank were 0.37 V off, where predicting no shift gives 0.29, though the three came out in the measured order. From the stack with no layer, which wasn't the check's zero, they were 0.20 V off. The measured values were interpolated or scaled from other doses, and the other elements and quantities are unchecked at this one. No measured shift was compared for Ho.", "limits": "There is no silicon channel, gate metal or fixed charge, and the layer was put at the interface by hand. The potentials have no explicit long-range electrostatics. PET-MAD's energies favour large dipoles more than r²SCAN's do, so it probably exaggerates differences between layers. The slab's free faces can set its gap. The melt's height is fixed by an assumed volume for each oxide, which the added thickness mostly repeats.", "note": "This is one small glass. Its step scatters from glass to glass by 0.6 to 1.2 V, depending on the layer, so only the mean of many is a prediction. A state's shares are as our DFT code divides it among the atoms, and another division would give other shares.", "caution": "Some of these results are doubtful; see the notes after them.", "zero_of_the_shifts": "The blank only adds HfO₂ to HfO₂, which should shift nothing, yet its vacuum step lies 0.41 ± 0.05 V from that of the stack with no layer, for an unknown cause. So the zero of these shifts is unsure by about that much, and those from the blank were mostly more negative than the measured ones.", "threshold_shift_of_all_cells_V": {"mean": -0.715, "standard_error": 0.075, "cells": 128, "mean_from_the_stack_with_no_layer": -0.305}, "r2SCAN": {"vacuum_step_hafnia_less_silica_eV": 0.885, "slab_gap_eV": 2.914, "highest_filled_state_shares": {"O": 0.95, "Si": 0.0, "Hf": 0.05, "Ho": 0.0}, "lowest_empty_state_shares": {"O": 0.67, "Si": 0.12, "Hf": 0.01, "Ho": 0.2}, "threshold_shift_V": -2.121, "largest_force_left_eV_per_angstrom": 0.065, "dopants": {"Ho": {"effective_coordination_number": 4.79, "oxygen_bond_angstrom": 2.206, "share_of_its_oxygens_on_Si": 0.22, "share_of_its_oxygens_on_Hf": 0.61}}, "Si_O_Si_bridges": 45, "oxygens_on_one_Si": 6, "O_O_bonds": 0}, "structure_from_the_learned_potentials": {"cell_angstrom": [10.5, 10.5, 31.0], "elements": "O Si O O Si Si O O O O O Si O Si O Si O O Si O O O O Si Si O Si O Si O Si O O O Si Si O O Si O O O Si O Si O Si Si Si O O O Si Si O O O Si O O O O O O O Si O O O O O O O O O Hf Hf O O O O O O O O Hf O O O O O O O Hf O O O O O O Hf Hf O O O O Hf O Hf Hf O O O Hf Hf O O O O Hf O O O Hf O Hf O O O Hf Hf Hf O Hf O Hf O Hf Hf Hf Hf O O Hf O O O O Ho O Ho O O Ho O O O Ho O O O Ho Ho Ho Ho Ho O O O O Ho Ho O Ho", "tags": "100000110010011000101101101111001010101110010001001100001110001000001010212211122222122112221212211112211111122111121221112122222222221111221111111111111111111111111111111111", "positions_angstrom": [[8.541, 9.239, 9.835], [5.124, 1.172, 6.454], [5.323, 3.706, 8.792], [8.865, 1.651, 6.157], [7.66, 2.62, 6.676], [10.136, 1.412, 7.127], [7.931, 0.252, 11.751], [3.271, 0.336, 10.848], [8.237, 4.099, 6.424], [4.528, 6.225, 8.798], [9.977, 9.024, 12.058], [8.641, 9.618, 8.284], [7.549, 8.554, 5.433], [2.864, 1.011, 12.277], [1.264, 1.09, 12.496], [0.167, 6.698, 8.818], [8.772, 8.165, 7.582], [3.753, 8.69, 9.259], [2.732, 9.911, 9.637], [9.89, 0.076, 8.006], [9.915, 4.135, 10.405], [3.303, 2.608, 12.026], [0.75, 8.021, 8.022], [8.526, 9.303, 11.433], [0.696, 8.287, 11.252], [2.434, 0.303, 8.318], [5.95, 8.274, 11.66], [7.551, 8.168, 12.166], [2.447, 3.52, 11.031], [3.431, 4.591, 10.319], [5.025, 7.752, 8.843], [9.002, 6.321, 5.614], [6.101, 1.704, 10.489], [10.246, 2.674, 8.156], [10.229, 1.536, 12.474], [6.013, 2.256, 8.989], [9.452, 0.931, 13.733], [3.163, 4.462, 7.395], [10.449, 2.721, 9.774], [9.751, 5.772, 12.646], [5.587, 9.862, 11.839], [3.552, 1.296, 6.074], [1.809, 5.321, 7.093], [3.533, 0.44, 13.571], [9.44, 5.14, 6.642], [1.423, 5.681, 8.646], [2.34, 0.419, 6.708], [10.325, 4.5, 11.944], [8.935, 7.883, 5.974], [7.305, 10.165, 7.56], [1.343, 9.333, 10.221], [6.295, 1.727, 13.093], [4.047, 4.688, 8.787], [1.264, 8.144, 6.473], [5.156, 1.198, 8.092], [0.493, 4.634, 6.372], [6.066, 7.918, 10.067], [6.407, 0.791, 11.8], [9.917, 1.572, 10.809], [9.471, 5.82, 8.12], [0.996, 1.225, 6.303], [10.416, 8.448, 5.569], [9.942, 3.166, 12.826], [2.024, 6.709, 6.226], [6.22, 2.295, 5.964], [6.49, 9.203, 6.512], [7.465, 2.416, 8.28], [5.609, 8.139, 7.367], [10.476, 7.106, 10.352], [2.268, 9.375, 6.186], [1.584, 2.732, 9.948], [5.518, 10.246, 5.777], [4.493, 5.056, 25.517], [5.43, 3.628, 19.797], [6.977, 10.304, 23.75], [8.452, 3.305, 25.137], [6.361, 10.277, 17.469], [5.694, 8.246, 21.79], [0.294, 7.2, 19.763], [1.727, 3.302, 23.751], [4.495, 8.554, 25.514], [6.974, 3.306, 23.754], [9.7, 3.313, 23.549], [4.495, 1.555, 25.514], [8.351, 8.679, 21.315], [5.862, 5.056, 24.044], [4.452, 10.307, 23.557], [10.08, 1.499, 18.252], [4.647, 3.067, 15.841], [1.727, 6.802, 23.753], [2.053, 1.55, 25.564], [9.747, 1.557, 25.503], [0.19, 10.119, 19.942], [0.614, 5.052, 24.036], [5.478, 8.581, 18.337], [7.307, 8.556, 25.565], [2.052, 5.049, 25.566], [2.955, 8.384, 21.886], [2.865, 7.129, 19.662], [5.618, 1.826, 21.744], [1.325, 1.362, 19.413], [0.617, 8.551, 24.034], [4.449, 6.807, 23.559], [5.582, 5.047, 21.941], [6.988, 10.32, 19.569], [8.019, 6.797, 19.585], [4.315, 6.861, 18.069], [0.406, 5.32, 21.621], [6.687, 8.385, 20.107], [0.617, 1.551, 24.033], [7.308, 1.554, 25.564], [5.418, 6.549, 19.851], [2.289, 1.583, 17.613], [9.511, 10.384, 21.497], [4.2, 3.358, 21.429], [2.053, 8.553, 25.565], [8.344, 1.487, 21.238], [6.976, 6.804, 23.755], [1.73, 10.302, 23.748], [1.518, 5.392, 19.682], [0.644, 3.483, 19.633], [2.883, 7.623, 16.846], [9.746, 5.057, 25.51], [6.708, 1.806, 20.079], [9.747, 8.553, 25.505], [8.453, 6.803, 25.138], [4.447, 3.31, 23.559], [9.7, 6.806, 23.549], [7.305, 5.054, 25.567], [3.198, 3.301, 25.143], [8.453, 10.303, 25.135], [5.864, 1.554, 24.043], [9.703, 10.305, 23.549], [3.2, 10.301, 25.14], [0.285, 8.545, 21.984], [6.863, 5.122, 20.294], [5.569, 5.902, 16.928], [4.114, 6.845, 21.503], [3.199, 6.801, 25.143], [5.865, 8.555, 24.042], [1.699, 8.681, 20.444], [8.29, 5.212, 21.654], [8.178, 9.299, 17.215], [9.48, 6.892, 21.393], [3.05, 5.042, 21.149], [7.281, 4.836, 14.373], [4.665, 10.209, 16.358], [3.048, 2.36, 20.144], [9.65, 3.345, 21.355], [1.502, 4.545, 11.918], [9.505, 0.488, 16.398], [0.473, 9.381, 16.843], [0.344, 5.494, 17.863], [9.702, 7.792, 17.684], [2.565, 10.076, 19.277], [9.382, 2.805, 15.982], [9.942, 6.784, 15.663], [8.076, 2.652, 14.385], [5.064, 7.231, 12.468], [3.123, 5.6, 14.453], [1.75, 7.726, 12.288], [9.633, 3.577, 17.933], [8.529, 6.575, 14.107], [5.054, 1.188, 14.881], [3.138, 6.235, 12.451], [2.616, 9.867, 17.132], [3.003, 5.042, 18.039], [0.442, 1.49, 21.811], [8.003, 3.529, 19.528], [7.179, 0.95, 15.808], [5.18, 4.97, 15.142], [1.641, 6.037, 16.146], [5.775, 1.559, 18.244], [3.991, 2.927, 18.036]]}, "structure_after_r2SCAN": {"cell_angstrom": [10.5, 10.5, 31.0], "elements": "O Si O O Si Si O O O O O Si O Si O Si O O Si O O O O Si Si O Si O Si O Si O O O Si Si O O Si O O O Si O Si O Si Si Si O O O Si Si O O O Si O O O O O O O Si O O O O O O O O O Hf Hf O O O O O O O O Hf O O O O O O O Hf O O O O O O Hf Hf O O O O Hf O Hf Hf O O O Hf Hf O O O O Hf O O O Hf O Hf O O O Hf Hf Hf O Hf O Hf O Hf Hf Hf Hf O O Hf O O O O Ho O Ho O O Ho O O O Ho O O O Ho Ho Ho Ho Ho O O O O Ho Ho O Ho", "tags": "100000110010011000101101101111001010101110010001001100001110001000001010212211122222122112221212211112211111122111121221112122222222221111221111111111111111111111111111111111", "positions_angstrom": [[8.544, 9.259, 9.832], [5.124, 1.172, 6.454], [5.323, 3.706, 8.792], [8.865, 1.651, 6.157], [7.66, 2.62, 6.676], [10.136, 1.412, 7.127], [7.955, 0.276, 11.76], [3.275, 0.337, 10.849], [8.237, 4.099, 6.424], [4.528, 6.225, 8.798], [9.996, 9.052, 12.048], [8.641, 9.618, 8.284], [7.549, 8.554, 5.433], [2.878, 1.046, 12.273], [1.276, 1.17, 12.452], [0.167, 6.698, 8.818], [8.772, 8.165, 7.582], [3.753, 8.69, 9.259], [2.734, 9.916, 9.644], [9.89, 0.076, 8.006], [9.949, 4.187, 10.37], [3.343, 2.629, 11.985], [0.75, 8.021, 8.022], [8.545, 9.335, 11.433], [0.704, 8.31, 11.239], [2.434, 0.303, 8.318], [5.974, 8.289, 11.645], [7.574, 8.19, 12.146], [2.455, 3.534, 11.023], [3.432, 4.606, 10.302], [5.025, 7.752, 8.843], [9.002, 6.321, 5.614], [6.12, 1.68, 10.458], [10.246, 2.674, 8.156], [10.235, 1.606, 12.472], [6.013, 2.256, 8.989], [9.466, 1.021, 13.732], [3.163, 4.462, 7.395], [10.462, 2.751, 9.773], [9.794, 5.853, 12.586], [5.613, 9.874, 11.815], [3.552, 1.296, 6.074], [1.809, 5.321, 7.093], [3.548, 0.513, 13.575], [9.44, 5.14, 6.642], [1.423, 5.681, 8.646], [2.34, 0.419, 6.708], [10.348, 4.562, 11.916], [8.935, 7.883, 5.974], [7.305, 10.165, 7.56], [1.327, 9.356, 10.19], [6.305, 1.816, 13.013], [4.047, 4.688, 8.787], [1.264, 8.144, 6.473], [5.156, 1.198, 8.092], [0.493, 4.634, 6.372], [6.077, 7.933, 10.047], [6.428, 0.806, 11.795], [9.908, 1.615, 10.799], [9.471, 5.82, 8.12], [0.996, 1.225, 6.303], [10.416, 8.448, 5.569], [9.948, 3.237, 12.782], [2.024, 6.709, 6.226], [6.22, 2.295, 5.964], [6.49, 9.203, 6.512], [7.465, 2.416, 8.28], [5.609, 8.139, 7.367], [10.475, 7.135, 10.335], [2.268, 9.375, 6.186], [1.597, 2.754, 9.926], [5.518, 10.246, 5.777], [4.56, 5.361, 25.269], [5.491, 3.921, 19.543], [7.045, 10.61, 23.502], [8.52, 3.61, 24.888], [6.415, 10.533, 17.293], [5.755, 8.541, 21.542], [0.346, 7.506, 19.529], [1.795, 3.607, 23.503], [4.562, 8.859, 25.266], [7.042, 3.611, 23.506], [9.767, 3.619, 23.301], [4.563, 1.86, 25.266], [8.418, 8.981, 21.07], [5.93, 5.361, 23.796], [4.52, 10.612, 23.309], [10.15, 1.785, 18.045], [4.735, 3.364, 15.681], [1.795, 7.107, 23.505], [2.12, 1.855, 25.316], [9.815, 1.862, 25.255], [0.268, 10.412, 19.703], [0.681, 5.358, 23.788], [5.533, 8.855, 18.132], [7.374, 8.862, 25.317], [2.119, 5.355, 25.318], [3.022, 8.681, 21.631], [2.915, 7.394, 19.42], [5.687, 2.128, 21.493], [1.394, 1.645, 19.197], [0.684, 8.856, 23.786], [4.516, 7.112, 23.31], [5.652, 5.335, 21.687], [7.058, 10.611, 19.336], [8.085, 7.093, 19.344], [4.377, 7.152, 17.863], [0.468, 5.615, 21.354], [6.76, 8.672, 19.885], [0.685, 1.856, 23.785], [7.375, 1.859, 25.316], [5.482, 6.832, 19.619], [2.363, 1.865, 17.369], [9.583, 10.685, 21.261], [4.278, 3.658, 21.198], [2.12, 8.858, 25.316], [8.414, 1.783, 20.979], [7.044, 7.11, 23.506], [1.797, 10.608, 23.5], [1.552, 5.672, 19.515], [0.701, 3.755, 19.414], [2.949, 7.914, 16.633], [9.813, 5.363, 25.262], [6.762, 2.095, 19.838], [9.815, 8.859, 25.257], [8.521, 7.108, 24.89], [4.515, 3.616, 23.311], [9.768, 7.111, 23.301], [7.373, 5.36, 25.319], [3.265, 3.606, 24.895], [8.521, 10.609, 24.886], [5.932, 1.86, 23.794], [9.771, 10.611, 23.301], [3.267, 10.606, 24.892], [0.352, 8.846, 21.731], [6.935, 5.411, 20.051], [5.672, 6.214, 16.728], [4.18, 7.144, 21.276], [3.267, 7.106, 24.895], [5.933, 8.861, 23.794], [1.77, 8.969, 20.196], [8.366, 5.499, 21.4], [8.25, 9.565, 17.01], [9.534, 7.203, 21.163], [3.117, 5.327, 20.909], [7.331, 4.996, 14.258], [4.727, 10.428, 16.169], [3.113, 2.658, 19.907], [9.701, 3.624, 21.12], [1.525, 4.571, 11.901], [9.568, 0.722, 16.25], [0.524, 9.639, 16.663], [0.396, 5.758, 17.688], [9.773, 8.047, 17.493], [2.647, 10.348, 19.015], [9.446, 3.047, 15.801], [9.989, 7.006, 15.523], [8.066, 2.83, 14.319], [5.093, 7.237, 12.44], [3.17, 5.754, 14.35], [1.787, 7.765, 12.243], [9.706, 3.852, 17.735], [8.586, 6.705, 14.029], [5.062, 1.462, 14.804], [3.166, 6.275, 12.38], [2.658, 10.154, 16.901], [3.074, 5.33, 17.74], [0.504, 1.794, 21.539], [8.077, 3.814, 19.276], [7.197, 1.239, 15.657], [5.261, 5.241, 14.998], [1.753, 6.273, 16.042], [5.773, 1.82, 18.026], [4.036, 3.214, 17.847]]}, "notes_on_the_results": {"known_limit": "Where our DFT code holds a lanthanide's 4f shell in the core, it uses pslibrary's PAW files with an added f projector. That projector was set by agreement with VASP, so a repeat in VASP isn't wholly independent. "}, "run_times": ["melt and quench of 2 cells with the learned potential PET-MAD, 64 runs (174 atoms): 2,765 to 5,926 s each on 4 vCPUs (AMD EPYC, Intel Xeon).", "r²SCAN relaxation in our DFT code, 128 runs (174 atoms): 174 to 1,104 s each on 16 vCPUs (AMD EPYC, Intel Xeon).", "HSE06 single point in our DFT code, 4 runs (174 atoms): 585 to 1,023 s each on 16 vCPUs (AMD EPYC, Intel Xeon)."]}